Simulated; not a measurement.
{"formula": "Mg5(BO3)3F", "space_group": "Pnma", "property": "phonon spectrum", "method": {"name": "harmonic phonons by finite displacements in r²SCAN", "program": "The DFT code for the forces and phonopy 4.13 for the interpolation, with our own scripts for the force constants and sums", "known_error": "In our tests of r²SCAN on insulators without moments, the highest optical frequency at Γ, without any longitudinal shift, was typically 1.3% from the measured one (91 crystals) and the entropy at 298 K 1.2% (62), with nine in ten within about 6 and 4%, but one soft polar mode was 30% too low."}, "notes": ["The force constants are from frozen waves at 8 distinct wavevectors, on a superlattice that is at least 9 Å across.", "The LO–TO splitting is from Born charges and ε∞ found by perturbation theory with r²SCAN.", "The optical frequencies at Γ are without the shift of the longitudinal modes.", "On a superlattice under 10 Å across the displacements may be off by 5% or more, since it has few of the long waves on which they rest.", "The sums over the modes are given whether or not the crystal survives to each temperature, and leave out anharmonicity and thermal expansion.", "An instability between the calculated wavevectors could be missed, as could a weak one to a uniform strain.", "The Debye temperature is that of a Debye spectrum with the same mean frequency, and can lie far from the usual one, which rests on the sound waves.", "The dispersion's lines are in the reciprocal axes of the conventional cell, and run from Γ up to the wave that doubles the primitive cell. A point with * is interpolated, which is least sure for the lowest branches, and can make a real mode imaginary. At ζ = 0 the longitudinal modes have their shift for that direction. On a superlattice under 10 Å across, a low mode with * can be off by half or more, as one was in our test of HfVGe. Only the lowest and the highest modes are listed, and … stands for the rest.", "Wavevectors q are in the reciprocal axes of the conventional cell.", "The remaining notes are on the crystal's structure and ground state.", "The gap in r²SCAN is typically 20 to 30% too narrow, by our tests."], "structure": {"cell": {"a": 10.046, "b": 14.822, "c": 4.528}, "sites": [["Mg", "4c", 0.0808, 0.25, 0.0027], ["Mg", "8d", 0.1312, 0.0571, 0.4996], ["Mg", "8d", 0.1515, 0.6487, 0.4891], ["B", "4c", 0.2223, 0.25, 0.4538], ["B", "8d", 0.0743, 0.576, 0.0354], ["O", "4c", 0.2537, 0.25, 0.7486], ["O", "8d", 0.0079, 0.1352, 0.8112], ["O", "8d", 0.0542, 0.5546, 0.7431], ["O", "8d", 0.1845, 0.5455, 0.194], ["O", "8d", 0.2007, 0.171, 0.2975], ["F", "4c", 0.4427, 0.25, 0.1849]], "relaxed_in": "r²SCAN", "starting_structure": "a calculated one from the Materials Project"}, "values": {"has_imaginary_modes": false, "highest_frequency_cm-1": 1423, "optical_frequencies_at_gamma_cm-1": [109, 113, 115, 120, 140, 146, 148, 158, 163, 170, 176, 182, 182, 185, 188, 189, 196, 196, 202, 206, 211, 212, 213, 225, 230, 230, 231, 232, 242, 243, 245, 245, 247, 247, 251, 253, 255, 256, 258, 262, 263, 269, 270, 275, 276, 278, 278, 279, 282, 287, 287, 288, 289, 291, 295, 300, 300, 307, 312, 319, 319, 320, 321, 321, 321, 326, 330, 333, 334, 334, 336, 337, 341, 346, 348, 349, 352, 353, 356, 358, 358, 358, 364, 365, 366, 367, 369, 371, 372, 372, 372, 373, 374, 375, 377, 379, 379, 381, 386, 387, 388, 390, 393, 396, 398, 403, 405, 410, 410, 410, 413, 416, 416, 417, 420, 422, 422, 423, 428, 436, 442, 442, 444, 444, 452, 455, 455, 456, 460, 467, 470, 477, 486, 488, 495, 498, 501, 506, 510, 517, 518, 569, 574, 586, 587, 589, 592, 594, 599, 601, 604, 607, 609, 672, 675, 677, 678, 687, 689, 690, 692, 693, 697, 697, 700, 723, 726, 727, 746, 748, 772, 773, 774, 778, 782, 788, 790, 905, 906, 906, 906, 916, 916, 921, 922, 937, 937, 938, 938, 1174, 1179, 1195, 1202, 1216, 1216, 1217, 1258, 1258, 1271, 1272, 1273, 1275, 1278, 1280, 1286, 1287, 1287, 1304, 1305, 1310, 1313, 1318, 1326], "highest_longitudinal_frequency_at_gamma_cm-1": 1423, "frequencies_at_zone_boundary_cm-1": {"q = (0, 1/2, 0)": [58, 58, 58, 58, 96, 96, 146, 146, 152, 152, 164, 164, 166, 166, 176, 176, 177, 177, 184, 184, 201, 201, 216, 216, 217, 217, 221, 221, 233, 233, 240, 240, 248, 248, 252, 252, 253, 253, 254, 254, 261, 261, 263, 263, 268, 268, 270, 270, 281, 281, 284, 284, 284, 284, 287, 287, 289, 289, 297, 297, 305, 305, 314, 314, 319, 319, 326, 326, 330, 330, 335, 335, 339, 339, 340, 340, 348, 348, 348, 348, 352, 352, 355, 355, 363, 363, 365, 365, 371, 371, 371, 371, 376, 376, 377, 377, 380, 380, 383, 383, 384, 384, 389, 389, 394, 394, 398, 398, 405, 405, 406, 406, 414, 414, 415, 415, 419, 419, 424, 424, 430, 430, 439, 439, 444, 444, 449, 449, 459, 459, 463, 463, 471, 471, 489, 489, 496, 496, 505, 505, 512, 512, 516, 516, 572, 572, 586, 586, 591, 591, 600, 600, 600, 600, 612, 612, 675, 675, 677, 677, 688, 688, 690, 690, 697, 697, 697, 697, 726, 726, 747, 747, 769, 769, 774, 774, 780, 780, 788, 788, 906, 906, 906, 906, 916, 916, 922, 922, 937, 937, 938, 938, 1182, 1182, 1205, 1205, 1217, 1217, 1235, 1235, 1272, 1272, 1276, 1276, 1281, 1281, 1287, 1287, 1292, 1292, 1309, 1309, 1315, 1315, 1327, 1327], "q = (1/2, 0, 0)": [82, 82, 82, 82, 125, 125, 126, 126, 133, 133, 135, 135, 144, 144, 174, 174, 202, 202, 203, 203, 208, 208, 216, 216, 217, 217, 227, 227, 229, 229, 236, 236, 242, 242, 244, 244, 247, 247, 252, 252, 261, 261, 266, 266, 267, 267, 272, 272, 281, 281, 281, 281, 287, 287, 291, 291, 291, 291, 305, 305, 306, 306, 313, 313, 321, 321, 326, 326, 330, 330, 330, 330, 334, 334, 339, 339, 345, 345, 349, 349, 356, 356, 358, 358, 365, 365, 366, 366, 370, 370, 372, 372, 373, 373, 378, 378, 380, 380, 383, 383, 385, 385, 392, 392, 392, 392, 397, 397, 404, 404, 410, 410, 416, 416, 421, 421, 422, 422, 426, 426, 427, 427, 435, 435, 446, 446, 452, 452, 455, 455, 457, 457, 480, 480, 490, 490, 494, 494, 500, 500, 508, 508, 522, 522, 575, 575, 580, 580, 595, 595, 599, 599, 601, 601, 605, 605, 674, 674, 678, 678, 689, 689, 690, 690, 694, 694, 698, 698, 725, 725, 736, 736, 772, 772, 775, 775, 785, 785, 792, 792, 906, 906, 906, 906, 919, 919, 919, 919, 938, 938, 938, 938, 1176, 1176, 1198, 1198, 1214, 1214, 1257, 1257, 1273, 1273, 1275, 1275, 1275, 1275, 1284, 1284, 1287, 1287, 1311, 1311, 1312, 1312, 1321, 1321], "q = (1/2, 1/2, 0)": [94, 94, 94, 94, 101, 101, 101, 101, 157, 157, 157, 157, 167, 167, 167, 167, 180, 180, 180, 180, 202, 202, 202, 202, 223, 223, 223, 223, 241, 241, 241, 241, 252, 252, 252, 252, 254, 254, 254, 254, 257, 257, 257, 257, 269, 269, 269, 269, 283, 283, 283, 283, 288, 288, 288, 288, 300, 300, 300, 300, 310, 310, 310, 310, 321, 321, 321, 321, 330, 330, 330, 330, 334, 334, 334, 334, 344, 344, 344, 344, 354, 354, 354, 354, 364, 364, 364, 364, 373, 373, 373, 373, 378, 378, 378, 378, 386, 386, 386, 386, 389, 389, 389, 389, 395, 395, 395, 395, 408, 408, 408, 408, 413, 413, 413, 413, 424, 424, 424, 424, 436, 436, 436, 436, 439, 439, 439, 439, 460, 460, 460, 460, 484, 484, 484, 484, 498, 498, 498, 498, 516, 516, 516, 516, 577, 577, 577, 577, 598, 598, 598, 598, 603, 603, 603, 603, 675, 675, 675, 675, 689, 689, 689, 689, 697, 697, 697, 697, 731, 731, 731, 731, 774, 774, 774, 774, 787, 787, 787, 787, 906, 906, 906, 906, 919, 919, 919, 919, 938, 938, 938, 938, 1186, 1186, 1186, 1186, 1231, 1231, 1231, 1231, 1275, 1275, 1275, 1275, 1282, 1282, 1282, 1282, 1301, 1301, 1301, 1301, 1317, 1317, 1317, 1317], "q = (0, 1/2, 1/2)": [145, 145, 166, 166, 172, 172, 177, 177, 178, 178, 193, 193, 200, 200, 203, 203, 208, 208, 215, 215, 218, 218, 223, 223, 225, 225, 228, 228, 231, 231, 236, 236, 238, 238, 240, 240, 245, 245, 249, 249, 253, 253, 265, 265, 266, 266, 273, 273, 276, 276, 281, 281, 284, 284, 289, 289, 292, 292, 297, 297, 302, 302, 308, 308, 315, 315, 317, 317, 321, 321, 321, 321, 328, 328, 331, 331, 333, 333, 342, 342, 346, 346, 347, 347, 348, 348, 366, 366, 367, 367, 368, 368, 377, 377, 381, 381, 384, 384, 389, 389, 391, 391, 394, 394, 398, 398, 404, 404, 405, 405, 408, 408, 419, 419, 421, 421, 427, 427, 430, 430, 431, 431, 432, 432, 434, 434, 444, 444, 447, 447, 451, 451, 455, 455, 458, 458, 463, 463, 474, 474, 494, 494, 507, 507, 596, 596, 598, 598, 605, 605, 608, 608, 613, 613, 620, 620, 644, 644, 647, 647, 656, 656, 663, 663, 668, 668, 676, 676, 737, 737, 739, 739, 758, 758, 763, 763, 774, 774, 782, 782, 912, 912, 913, 913, 922, 922, 923, 923, 942, 942, 945, 945, 1189, 1189, 1196, 1196, 1214, 1214, 1220, 1220, 1247, 1247, 1249, 1249, 1302, 1302, 1303, 1303, 1349, 1349, 1352, 1352, 1390, 1390, 1393, 1393], "q = (0, 0, 1/2)": [146, 146, 166, 166, 169, 169, 172, 172, 182, 182, 185, 185, 205, 205, 208, 208, 208, 208, 215, 215, 217, 217, 221, 221, 223, 223, 227, 227, 234, 234, 238, 238, 243, 243, 247, 247, 248, 248, 251, 251, 253, 253, 255, 255, 263, 263, 270, 270, 276, 276, 278, 278, 281, 281, 294, 294, 296, 296, 297, 297, 298, 298, 310, 310, 313, 313, 317, 317, 319, 319, 323, 323, 325, 325, 327, 327, 338, 338, 343, 343, 343, 343, 348, 348, 351, 351, 362, 362, 369, 369, 373, 373, 379, 379, 381, 381, 382, 382, 386, 386, 390, 390, 393, 393, 400, 400, 404, 404, 406, 406, 411, 411, 417, 417, 423, 423, 424, 424, 425, 425, 429, 429, 430, 430, 437, 437, 445, 445, 451, 451, 453, 453, 453, 453, 458, 458, 463, 463, 473, 473, 491, 491, 510, 510, 594, 594, 598, 598, 605, 605, 609, 609, 612, 612, 622, 622, 644, 644, 646, 646, 656, 656, 664, 664, 666, 666, 680, 680, 731, 731, 743, 743, 757, 757, 768, 768, 769, 769, 783, 783, 912, 912, 913, 913, 922, 922, 923, 923, 942, 942, 945, 945, 1187, 1187, 1198, 1198, 1210, 1210, 1224, 1224, 1246, 1246, 1249, 1249, 1302, 1302, 1304, 1304, 1343, 1343, 1370, 1370, 1372, 1372, 1401, 1401], "q = (1/2, 0, 1/2)": [164, 164, 164, 164, 167, 167, 169, 169, 188, 188, 190, 190, 192, 192, 200, 200, 208, 208, 210, 210, 212, 212, 218, 218, 223, 223, 226, 226, 226, 226, 232, 232, 239, 239, 248, 248, 252, 252, 258, 258, 261, 261, 264, 264, 270, 270, 271, 271, 278, 278, 280, 280, 283, 283, 285, 285, 291, 291, 301, 301, 302, 302, 306, 306, 310, 310, 316, 316, 320, 320, 324, 324, 332, 332, 333, 333, 339, 339, 340, 340, 340, 340, 349, 349, 357, 357, 357, 357, 367, 367, 369, 369, 371, 371, 381, 381, 388, 388, 390, 390, 392, 392, 397, 397, 399, 399, 404, 404, 406, 406, 407, 407, 414, 414, 423, 423, 426, 426, 430, 430, 431, 431, 431, 431, 435, 435, 439, 439, 440, 440, 445, 445, 459, 459, 464, 464, 464, 464, 472, 472, 496, 496, 505, 505, 595, 595, 600, 600, 605, 605, 608, 608, 614, 614, 619, 619, 645, 645, 647, 647, 658, 658, 662, 662, 666, 666, 680, 680, 731, 731, 742, 742, 757, 757, 769, 769, 769, 769, 781, 781, 912, 912, 913, 913, 922, 922, 923, 923, 943, 943, 944, 944, 1194, 1194, 1204, 1204, 1207, 1207, 1216, 1216, 1246, 1246, 1248, 1248, 1302, 1302, 1304, 1304, 1343, 1343, 1369, 1369, 1371, 1371, 1399, 1399], "q = (1/2, 1/2, 1/2)": [164, 164, 164, 164, 173, 173, 173, 173, 187, 187, 187, 187, 193, 193, 193, 193, 208, 208, 208, 208, 216, 216, 216, 216, 222, 222, 222, 222, 229, 229, 229, 229, 239, 239, 239, 239, 253, 253, 253, 253, 266, 266, 266, 266, 274, 274, 274, 274, 280, 280, 280, 280, 287, 287, 287, 287, 294, 294, 294, 294, 302, 302, 302, 302, 315, 315, 315, 315, 322, 322, 322, 322, 332, 332, 332, 332, 336, 336, 336, 336, 344, 344, 344, 344, 357, 357, 357, 357, 368, 368, 368, 368, 378, 378, 378, 378, 389, 389, 389, 389, 393, 393, 393, 393, 403, 403, 403, 403, 407, 407, 407, 407, 419, 419, 419, 419, 429, 429, 429, 429, 432, 432, 432, 432, 435, 435, 435, 435, 445, 445, 445, 445, 457, 457, 457, 457, 471, 471, 471, 471, 501, 501, 501, 501, 597, 597, 597, 597, 607, 607, 607, 607, 617, 617, 617, 617, 646, 646, 646, 646, 659, 659, 659, 659, 673, 673, 673, 673, 737, 737, 737, 737, 760, 760, 760, 760, 778, 778, 778, 778, 912, 912, 912, 912, 922, 922, 922, 922, 943, 943, 943, 943, 1199, 1199, 1199, 1199, 1212, 1212, 1212, 1212, 1248, 1248, 1248, 1248, 1303, 1303, 1303, 1303, 1351, 1351, 1351, 1351, 1390, 1390, 1390, 1390]}, "dispersion_cm-1": {"(ζ, 0, 0)": {"ζ = 0": [0, 0, 0, 109, 113, 115, 120, 140, 146, 148, 160, 163, 170, 176, 182, 182, 185, "…", 1305, 1310, 1313, 1318, 1333], "ζ = 1/4*": [42, 43, 68, 115, 116, 116, 116, 121, 128, 146, 152, 153, 163, 171, 172, "…", 1307, 1313, 1314, 1316, 1329], "ζ = 1/2": [82, 82, 82, 82, 125, 125, 126, 126, 133, 133, 135, 135, 144, 144, 174, 174, 202, 202, 203, 203, 208, 208, 216, 216, 217, 217, 227, 227, 229, 229, "…", 1284, 1284, 1287, 1287, 1311, 1311, 1312, 1312, 1321, 1321]}, "(0, ζ, 0)": {"ζ = 0": [0, 0, 0, 109, 113, 115, 120, 140, 146, 148, 158, 163, 170, 176, 182, 182, 185, "…", 1310, 1313, 1318, 1326, 1327], "ζ = 1/4*": [29, 29, 49, 86, 86, 138, 140, 141, 143, 148, 148, 157, 171, 174, 179, 182, "…", 1310, 1314, 1317, 1326, 1327], "ζ = 1/2": [58, 58, 58, 58, 96, 96, 146, 146, 152, 152, 164, 164, 166, 166, 176, 176, 177, 177, 184, 184, 201, 201, 216, 216, 217, 217, 221, 221, 233, 233, "…", 1287, 1287, 1292, 1292, 1309, 1309, 1315, 1315, 1327, 1327]}, "(0, 0, ζ)": {"ζ = 0": [0, 0, 0, 109, 113, 115, 120, 140, 146, 148, 158, 163, 171, 176, 182, 182, 185, "…", 1305, 1313, 1318, 1326, 1423], "ζ = 1/4*": [90, 94, 130, 147, 151, 153, 153, 155, 157, 174, 175, 178, 184, 192, 194, "…", 1347, 1348, 1354, 1364, 1417], "ζ = 1/2": [146, 146, 166, 166, 169, 169, 172, 172, 182, 182, 185, 185, 205, 205, 208, 208, 208, 208, 215, 215, 217, 217, 221, 221, 223, 223, 227, 227, 234, 234, "…", 1304, 1304, 1343, 1343, 1370, 1370, 1372, 1372, 1401, 1401]}}, "density_of_states": {"bin_width_cm-1": 100, "percent_of_modes": [1, 7, 20, 21, 16, 4, 9, 6, 0, 6, 0, 2, 6, 4, 0]}, "mean_frequency_cm-1": 522, "mean_frequency_by_element_cm-1": {"Mg": 331, "B": 901, "O": 524, "F": 328}, "debye_temperature_of_the_mean_frequency_K": 1002, "widest_gap_cm-1": 229, "branch_groups": [{"branches": 156, "range_cm-1": [0, 624], "kinetic_energy_percent": {"O": 49, "Mg": 38}}, {"branches": 12, "range_cm-1": [644, 700], "kinetic_energy_percent": {"O": 86, "B": 11}}, {"branches": 12, "range_cm-1": [723, 797], "kinetic_energy_percent": {"B": 65, "O": 33}}, {"branches": 8, "range_cm-1": [905, 923], "kinetic_energy_percent": {"O": 99}}, {"branches": 4, "range_cm-1": [937, 945], "kinetic_energy_percent": {"O": 98}}, {"branches": 24, "range_cm-1": [1174, 1423], "kinetic_energy_percent": {"B": 74, "O": 26}}], "zero_point_energy_meV_per_atom": 97.1, "vibrational_free_energy_meV_per_atom": {"50 K": 97, "100 K": 97, "200 K": 92, "298 K": 82, "600 K": 20, "1000 K": -112}, "vibrational_entropy_J_per_K_mol_atoms": {"50 K": 0.2, "100 K": 1.7, "200 K": 7.2, "298 K": 12.7, "600 K": 25.9, "1000 K": 37.4}, "isochoric_heat_capacity_J_per_K_mol_atoms": {"50 K": 0.7, "100 K": 4.4, "200 K": 11.6, "298 K": 15.9, "600 K": 21.4, "1000 K": 23.5}, "isochoric_specific_heat_at_298_K_J_per_g_K": 0.901, "mean_on_site_force_constant_N_per_m": {"Mg": 178, "B": 622, "O": 337, "F": 138}, "rms_displacement_along_one_axis_at_298_K_Å": {"Mg": 0.07, "B": 0.066, "O": 0.071, "F": 0.083}, "rms_displacement_along_one_axis_at_0_K_Å": {"Mg": 0.049, "B": 0.051, "O": 0.052, "F": 0.057}, "rms_displacement_by_axis_at_298_K_Å": {"Mg": {"a": 0.072, "b": 0.069, "c": 0.07}, "B": {"a": 0.069, "b": 0.068, "c": 0.06}, "O": {"a": 0.075, "b": 0.072, "c": 0.065}, "F": {"a": 0.082, "b": 0.076, "c": 0.089}}}, "ground_state": {"method": "r²SCAN", "program": "dft", "energy_above_hull_meV_per_atom": 0, "magnetic_order": "none"}, "notes_on_the_results": {"notes": ["The zone's boundary is listed only where a wave doubles the cell. The softest mode there has 45% of its kinetic energy on O and 39% on Mg, and moves the atoms mostly along a."]}, "run_times": {"this_property": ["r²SCAN single point, 255 runs: from 19 s (72 atoms, 32 k-points) to 87 s (144 atoms, 16 k-points) on 16 vCPUs, summing to 3.8 h.", "r²SCAN DFPT permittivity and Born charges with their ground state (72 atoms, 16 k-points, further k-points of its own for the field's response): 69 s on 16 vCPUs (AMD EPYC).", "phonopy, phonon spectrum and thermal properties from given force constants (72 atoms): 21 s on 4 vCPUs (AMD EPYC).", "phonopy, phonon density of states from given force constants (72 atoms): 6 s on 4 vCPUs (AMD EPYC).", "phonopy, phonon dispersion from given force constants (72 atoms): 4 s on 4 vCPUs (AMD EPYC).", "Together these used 60 vCPU-hours."]}}